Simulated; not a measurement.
{"formula": "Y2Rh3Al", "space_group": "R-3m", "property": "plasma frequency and Fermi velocity", "method": {"name": "r²SCAN", "program": "The DFT code and BoltzTraP2 26.3.1", "known_error": "In our tests on 28 metals, its plasma frequencies missed the measured ones by 13% in the median and were mostly too high, most of all in the magnets Fe and FeSn, at 1.7 and 2.6 times the measured."}, "notes": ["BoltzTraP2 interpolated the bands from 231 irreducible k-points. The sums over the Fermi surface are at 300 K, without spin–orbit coupling. The plasma frequency is Drude's, unscreened. All electrons are taken to have one mean free path λ, which isn't calculated. Correlations that make electrons heavier are left out."], "structure": {"cell": {"a": 5.625, "c": 11.667}, "sites": [["Y", "6c", 0, 0, 0.3686], ["Rh", "9d", 0.5, 0, 0.5], ["Al", "3a", 0, 0, 0]], "relaxed_in": "r²SCAN", "starting_structure": "a calculated one from the Alexandria database"}, "values": {"plasma_frequency_eV": 4.0, "rms_fermi_velocity_1e5_m_per_s": 5.11, "resistivity_times_mean_free_path_1e-16_ohm_m2": 16.6, "lowest_plasma_frequency_eV": 3.33, "highest_plasma_frequency_eV": 5.08, "resistivity_times_mean_free_path_along_best_axis_1e-16_ohm_m2": 11.3, "resistivity_times_mean_free_path_along_worst_axis_1e-16_ohm_m2": 21.6}, "ground_state": {"method": "r²SCAN", "program": "dft", "energy_above_hull_meV_per_atom": 24, "magnetic_order": "none"}, "notes_on_the_results": {"notes": ["The plasma frequency is 3.33 eV in the ab plane and 5.08 along c, with a root mean square of 4.00. On their own k-mesh, these sums have 0.42 states per eV and atom at the Fermi level.", "The resistivity times λ is 21.6 × 10⁻¹⁶ Ω m² in the ab plane and 11.3 along c, with a harmonic mean of 16.6."]}, "run_times": {"this_property": ["r²SCAN single point with band energies, 2 runs (6 atoms, 484 k-points): 11 s (bands at 85 k-points) and 17 s (bands at 231 k-points) on 4 vCPUs (AMD EPYC).", "r²SCAN single point with band energies (6 atoms, 484 k-points, bands at 320 k-points): 9 s on 16 vCPUs (AMD EPYC).", "BoltzTraP2, band interpolation and Boltzmann transport, 2 runs (6 atoms): 5 s (4 bands, 85 irreducible k-points) and 6 s (5 bands, 231 irreducible k-points) on 4 vCPUs (AMD EPYC).", "Together these used 5.0 vCPU-minutes."]}}